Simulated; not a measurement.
{"property": "how strain changes a hop's barrier", "host": "α-Al2O3", "formula": "Al2O3", "defect": "an interstitial Co", "symbol": "Co_i", "method": "Plane-wave PAW DFT, in a supercell of 190 sites with one k-point away from Γ, Gaussian smearing of 0.01 eV and no symmetry, at 0 K and without vibrations, dispersion or spin–orbit coupling. The starts are the lowest form and the highest saddle of the lowest path for long-range travel that a search with elastic bands had found in r²SCAN, without strain and with an older build. r²SCAN relaxed the atoms to 0.005 eV/Å without strain, and to 0.01 at each strain of the series. The saddle, to twice those forces, came from a minimum-mode search that tested its curvature and order once but not its ends, and was mostly followed by relaxations across that mode and our own Newton steps along it. HSE06 and PBEsol each moved the atoms again, without strain. Each method has its own lattice and elastic constants, and its cutoff's middle is 570 eV in r²SCAN, 510 eV in HSE06 and 510 eV in PBEsol. Each relaxed cell was searched for lower electronic states, with an open shell's net spin held. A strained one starts from the unstrained structure and magnetic order, so another form may come lower under strain. Dipoles come from the stress less the perfect supercell's, averaged over the defect's own symmetry. Charged formation energies have Kumagai and Oba's correction, with r²SCAN's static permittivity and its slope in the strain. Their dipoles take the band edge's own slope, in place of the program's estimated offset. A barrier is a plain difference of energies.", "known_error": "This kind missed its check against measurements. The main methods missed five measured migration volumes, all small, by 93% of their mean size on average. Only one was in a host with a gap, germanium, where r²SCAN has the right sign but over twice the size. No saddle's anisotropy was checked. A migration volume can depend on the supercell's size, mostly in oxides and Ge. In r²SCAN a larger supercell changed 13 of 77 migration volumes by over 10% and 0.5 Å³, with a median of 19% among those. Ten of them were among the 32 in oxides, and two among the five in Ge.", "definitions": "Strain and stress are positive in tension. The conventional cell's a lies along x and its b in the plane of x and y, and tensors are listed as xx, yy, zz, yz, xz and xy. The elastic dipole is minus the formation energy's slope in the strain, with the atoms' chemical potentials fixed. The relaxation volume is that energy's slope in the pressure, where 1 Å³ is 6.24 meV/GPa. It's the crystal's change of volume at a fixed number of sites. An atom's listed neighbours are only its nearest, and may leave out bonds that are over about a tenth longer. A charged defect's values depend on where its electrons go, and have the Fermi level tied to the valence band's top unless they name the conduction band. Where a strain splits either edge, dipoles and slopes take its mean. The barrier is the saddle's energy over the lowest form's, which needn't lie beside it, and leaves out the defect's formation. The migration dipole is the saddle's less the mean over the lowest form's orientations, and a positive migration volume means that pressure raises the barrier. Under biaxial strain the crystal is a film on the named plane with a free face, and under uniaxial stress a bar along the named direction with free sides, both by linear elasticity. Slopes are for the printed orientation under each equivalent plane or direction. The series takes at each sign the one that lowers the energy most, as if the defect could turn, and does so for the form and the saddle separately, so it gives the easiest copy of this hop, which needn't be enough for long-range travel. The barrier's slopes hold only while a strain splits the lowest form's orientations by less than kT.", "notes": ["This charge needn't be the stable one at a given Fermi level.", "Without strain, one such path runs only within one plane, or any equivalent one, and the search found none as low that spreads further.", "All the methods share a supercell and k-point that needn't have the host's symmetry. Where an unpaired electron has nearly equal orbitals to choose from, that can pick one or turn the dipole."], "host_crystal": {"space_group": "R-3c", "a_b_c_Å": {"r²SCAN": [4.759, 4.759, 12.996], "HSE06": [4.753, 4.753, 12.98], "PBEsol": [4.774, 4.774, 13.014]}, "volume_per_atom_Å3": {"r²SCAN": 8.5, "HSE06": 8.46, "PBEsol": 8.56}, "bulk_modulus_GPa": {"r²SCAN": 255, "HSE06": 258, "PBEsol": 242}, "elastic_constants_in_r²SCAN_GPa": {"C11": 499, "C12": 162, "C13": 119, "C14": 22, "C24": -22, "C33": 503, "C44": 150, "C56": 22, "C66": 168}, "band_gap_eV": {"r²SCAN": 7.15, "HSE06": 8.17, "PBEsol": 6.04}, "gap_under_pressure_meV_per_GPa": {"r²SCAN": 49.6, "HSE06": 51.3, "PBEsol": 49.4}}, "lowest_form": {"charge": 1, "net_spin_μB": 2, "structure_in_r²SCAN": {"point_group_within_0.04_Å": "-3", "in_words": "One Co lies between the sites, with 6 O at 2.05 Å and 2 Al at 2.18 Å. The largest moments, in μB, are 1.75 on Co.", "nearest_atoms_Å": ["Co 0.00 0.00 0.00", "O -0.93 1.44 1.13", "O 0.78 1.52 -1.13", "O -1.71 -0.08 -1.13", "O -0.78 -1.52 1.13", "O 1.71 0.08 1.13", "O 0.93 -1.44 -1.13", "Al 0.00 0.00 2.18", "Al 0.00 0.00 -2.18"]}, "Bader_charges_and_volumes_in_r²SCAN": "Co +0.58 e and 8.6 Å³; the perfect host's Al +2.60 e and 3.1 Å³; the perfect host's O -1.73 e and 12.1 Å³", "elastic_dipole_eV": {"r²SCAN": [11.3, 11.3, 26.4, 0.0, 0.0, 0.0], "HSE06": [10.8, 10.8, 26.4, 0.0, 0.0, 0.0], "PBEsol": [10.2, 10.2, 25.2, 0.0, 0.0, 0.0]}, "relaxation_volume_Å3": {"r²SCAN": 10.4, "HSE06": 10.2, "PBEsol": 10.3}, "relaxation_volume_with_the_Fermi_level_at_the_conduction_band_Å3": {"r²SCAN": 18.4, "HSE06": 18.4, "PBEsol": 18.2}}, "saddle": {"charge": 1, "net_spin_μB": 2, "structure_in_r²SCAN": {"point_group_within_0.04_Å": "1", "in_words": "One Co lies between the sites, with 2 O at 1.86 Å, 1 O at 2.04 Å, 1 Al at 2.21 Å, 2 Al at 2.38 to 2.46 Å and 1 Al at 2.64 Å. One Al lies between the sites, with 3 O at 1.77 to 1.79 Å, 1 O at 1.97 Å and 1 Al at 2.53 Å. One O has 3 Al at 1.80 to 1.90 Å and 1 Co at 1.86 Å, and lies 0.48 Å from a site of O, which in the perfect crystal has 4 neighbours at a mean 1.91 Å. A site of Al, which in the perfect crystal has 6 neighbours at a mean 1.91 Å, is empty, with 5 O at 1.90 to 2.10 Å and 1 O at 2.38 Å from its middle. The largest moments, in μB, are 1.77 on Co.", "nearest_atoms_Å": ["Al -0.87 0.26 -1.67", "O 0.84 0.43 1.55", "Co 0.84 -0.89 0.25", "O -2.52 0.28 -1.02", "O 0.11 1.61 -1.01", "O -0.15 -1.33 -1.25", "Al 1.54 1.65 0.43", "Al -0.82 0.24 2.40", "Al 1.65 -1.12 2.29", "O -1.52 1.53 -3.02", "O 0.79 -2.71 1.18", "O -1.52 -1.13 1.28", "O -1.56 1.54 1.31", "Al 1.63 -1.24 -1.97", "Al -0.94 -2.58 0.40", "Al -0.82 0.19 -4.20"]}, "Bader_charges_and_volumes_in_r²SCAN": "Co +0.60 e and 9.7 Å³; Al +2.58 e and 3.2 Å³; O -1.62 e and 10.9 Å³", "elastic_dipole_eV": {"r²SCAN": [15.8, 20.5, 40.2, 3.1, 2.6, 3.8], "HSE06": [15.3, 20.2, 40.2, 3.4, 2.6, 3.7], "PBEsol": [14.9, 19.6, 35.0, 3.7, 1.9, 3.5]}, "relaxation_volume_Å3": {"r²SCAN": 16.3, "HSE06": 16.0, "PBEsol": 15.7}, "relaxation_volume_with_the_Fermi_level_at_the_conduction_band_Å3": {"r²SCAN": 24.2, "HSE06": 24.2, "PBEsol": 23.6}}, "hop": {"largest_moves_between_its_ends": "Co by (-2.3, 1.3, 0.1) Å", "barrier_eV": {"r²SCAN": 3.01, "HSE06": 2.97, "PBEsol": 2.86}, "migration_dipole_eV": {"r²SCAN": [4.5, 9.3, 13.8, 3.1, 2.6, 3.8], "HSE06": [4.5, 9.4, 13.8, 3.4, 2.6, 3.7], "PBEsol": [4.8, 9.4, 9.9, 3.7, 1.9, 3.5]}, "migration_volume_Å3": {"r²SCAN": 5.9, "HSE06": 5.8, "PBEsol": 5.4}, "slopes_of_the_barrier": {"meV_per_%_of_biaxial_strain": {"(0 0 1)": {"r²SCAN": -74, "HSE06": -72, "PBEsol": -92}}, "meV_per_%_of_strain_under_uniaxial_stress": {"[1 0 0]": {"r²SCAN": 11, "HSE06": 13, "PBEsol": 4}, "[0 1 0]": {"r²SCAN": -6, "HSE06": -7, "PBEsol": -14}, "[1 1 0]": {"r²SCAN": -83, "HSE06": -81, "PBEsol": -87}}}, "classical_rates_with_an_assumed_prefactor_of_1e13_per_s": {"at_400_°C": {"log10_of_hops_per_s": {"r²SCAN": -9.5, "HSE06": -9.2, "PBEsol": -8.4}, "factor_at_1_GPa_of_pressure": {"r²SCAN": 0.53, "HSE06": 0.53, "PBEsol": 0.56}, "range_of_the_methods_in_decades": 1.1}, "at_1000_°C": {"log10_of_hops_per_s": {"r²SCAN": 1.1, "HSE06": 1.2, "PBEsol": 1.7}, "factor_at_1_GPa_of_pressure": {"r²SCAN": 0.72, "HSE06": 0.72, "PBEsol": 0.74}, "range_of_the_methods_in_decades": 0.6}}}, "agreement_of_the_methods": "Each of the defect's volumes and slopes has 3 methods. Of the 9 that aren't close to zero, they agree on every sign, and their range is a median 7% of the largest size.", "series_in_r²SCAN": {"hydrostatic_pressure": {"volume_change_%": [-1.5, 0.0, 1.5], "pressure_GPa": [3.96, 0.0, -3.71], "lowest_form": {"mean_distance_from_Co_to_its_6_nearest_O_Å": [2.039, 2.047, 2.056]}, "saddle": {"mean_distance_from_Co_to_its_3_nearest_O_Å": [1.915, 1.92, 1.924]}, "barrier_eV": [3.143, 3.005, 2.862]}, "biaxial_strain_on_(0 0 1)": {"strain_%": [-2.0, -1.0, 0.0, 1.0, 2.0], "stress_GPa": [-12.97, -6.27, 0.0, 5.85, 11.31], "volume_change_per_unit_strain": 1.53, "lowest_form": {"mean_distance_from_Co_to_its_6_nearest_O_Å": [2.028, 2.037, 2.047, 2.058, 2.068]}, "saddle": {"mean_distance_from_Co_to_its_3_nearest_O_Å": [1.911, 1.915, 1.92, 1.925, 1.93]}, "barrier_eV": [3.129, 3.073, 3.005, 2.926, 2.835]}, "uniaxial_stress_along_[1 0 0]_unless_another_is_named": {"strain_%": [-1.0, 0.0, 1.0], "stress_GPa": [-4.31, 0.0, 4.23], "volume_change_per_unit_strain": 0.54, "lowest_form": {"mean_distance_from_Co_to_its_6_nearest_O_Å": [2.044, 2.047, 2.051]}, "saddle": {"direction": ["[1 0 0]", null, "[1 1 0]"], "mean_distance_from_Co_to_its_3_nearest_O_Å": [1.922, 1.92, 1.921]}, "barrier_eV": [2.991, 3.005, 2.917]}}, "run_times": ["r²SCAN relaxation and search for lower states of the perfect supercell, in the DFT code (190 atoms): 118 s on 8 vCPUs (AMD EPYC).", "r²SCAN relaxation and search for lower states, in the DFT code (191 atoms): 266 s on 8 vCPUs (AMD EPYC).", "r²SCAN relaxations and searches for lower states under strain of the perfect supercell, in the DFT code, 4 runs (190 atoms): 191 to 291 s each on 8 vCPUs (AMD EPYC).", "r²SCAN relaxations and searches for lower states under strain, in the DFT code (191 atoms): 1,641 s on 8 vCPUs (AMD EPYC).", "r²SCAN saddle search and search for lower states, in the DFT code (191 atoms): 3,851 s on 8 vCPUs (Intel Xeon).", "r²SCAN saddle searches and searches for lower states under strain, in the DFT code (191 atoms): 3,491 s on 8 vCPUs (Intel Xeon).", "HSE06 relaxation and search for lower states of the perfect supercell, in the DFT code (190 atoms): 35 s on one H200.", "HSE06 relaxation and search for lower states, in the DFT code (191 atoms): 43 s on one H200.", "HSE06 saddle search and search for lower states, in the DFT code (191 atoms): 45 s on one H200.", "PBEsol relaxation and search for lower states of the perfect supercell, in the DFT code (190 atoms): 55 s on 8 vCPUs (AMD EPYC).", "PBEsol relaxation and search for lower states, in the DFT code (191 atoms): 138 s on 8 vCPUs (Intel Xeon).", "PBEsol saddle search and search for lower states, in the DFT code (191 atoms): 1,594 s on 8 vCPUs (Intel Xeon)."]}